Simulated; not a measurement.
{"formula": "CuZn2AlS4", "space_group": "I-42m", "property": "point defect", "of": {"defect": "Mg on Cu's site"}, "method": {"name": "HSE06 supercell at one k-point, with the atoms held where r²SCAN left them after a search in PBEsol, and corrected for its size", "program": "VASP 6.6.1, with our DFT code for the band gap and the permittivities, and pydefect 0.10.1 for the correction", "known_error": "Twenty donors' levels were 0.13 eV from measured ones on average, but the eight deeper than 0.1 eV were 0.3 off and the worst 1.2."}, "notes": ["Charges from +1 to −1 were calculated, in a supercell of 48 atoms whose images lie 10.0 Å apart. There, at one mean-value k-point, away from Γ, VASP relaxed ten defect structures with PBEsol, and then, with r²SCAN, the best at each charge that the defect held. A relaxation stops, often at its first step in the second functional, once it is predicted to gain under 4 meV more in the first or 8 meV in the second, and that gain is counted. One that runs out of steps may have up to 50 meV left. The size correction (after Kumagai and Oba) uses a static permittivity of 8.3.", "Only the nearest neighbours are listed, so longer bonds may be left out.", "The remaining notes are on the crystal's structure and ground state.", "r²SCAN puts Cu's and Ag's filled d levels too high, so such a compound's gap is typically 0.6 to 1.1 eV too narrow, and can close."], "caution": "Some of these results are doubtful; see the notes after them.", "values": {"host_band_gap_eV": 3.08, "stable_charges": [1, 0, -1], "transition_levels": [{"charges": "+1/0", "above_valence_band_eV": 3.04, "below_conduction_band_eV": 0.04, "kind": "shallow donor"}, {"charges": "0/-1", "above_valence_band_eV": 3.07, "below_conduction_band_eV": 0.01}]}, "structure": {"cell": {"a": 5.343, "c": 10.63}, "sites": [["Cu", "2a", 0, 0, 0], ["Zn", "4d", 0, 0.5, 0.25], ["Al", "2b", 0, 0, 0.5], ["S", "8i", 0.2463, 0.2463, 0.3786]], "relaxed_in": "r²SCAN", "starting_structure": "a calculated one, made by putting other elements into a structure from the Materials Project or the Crystallography Open Database and relaxing it with the learned potential PET-OMat"}, "ground_state": {"method": "r²SCAN", "program": "our DFT code", "energy_above_hull_meV_per_atom": 1, "magnetic_order": "none"}, "notes_on_the_results": {"notes": ["VASP then ran HSE06 on three of the defect's structures and on the perfect cell, with the atoms held. Those are the states that were stable in r²SCAN or might become so, and the hybrid hasn't tested any other charge. The valence-band top is the perfect cell's highest level, moved by r²SCAN's step from its k-point to the true top, and the gap of 3.1 eV is HSE06's by our DFT code.", "As the Fermi level rises through the gap, the defect's charge goes from +1 to 0, then −1. (+1/0) is shallow: no deeper state of its electron was found, and a hydrogen-like model with a calculated band mass of 0.23 free-electron masses binds it by roughly 0.045 eV. (0/−1) lies 3.07 eV above the valence-band top and 0.01 eV below the conduction-band bottom.", "Counting from the valence-band top, the study from r²SCAN's energies, in the same gap, has (+1/−1) at 2.99 eV.", "At a charge of +1, it has 4 S at 2.41 Å, where Cu had 4 S at 2.31 Å. At a charge of −1, it has 4 S at 2.41 to 2.52 Å and 1 Zn at 2.81 Å, where Cu had 4 S at 2.31 Å, and lies 0.3 Å off the site, and one Zn atom has moved 1.0 Å towards the defect's site.", "A shallow level's depth isn't the hybrid's own, since the model takes its mass and permittivity from the study in r²SCAN. The level (0/−1) lies so near the conduction-band bottom that the charge −1 may not be stable. HSE06 often makes so wide a gap too narrow, by a few tenths of an eV or, in the widest, by over 2 eV, so levels may lie further from one edge or both than is given, and one just inside the true gap may be missed."]}, "run_times": {"this_property": ["Our DFT code, r²SCAN single point (8 atoms, 75 k-points): 4 s on 4 vCPUs (AMD EPYC).", "Our DFT code, HSE06 single point (8 atoms, 75 k-points): 24 s on 16 vCPUs (AMD EPYC).", "Our DFT code, r²SCAN single point with band energies (8 atoms, 147 k-points, bands at 4 k-points): 7 s on 4 vCPUs (AMD EPYC).", "Our DFT code, r²SCAN DFPT Γ-point phonons, permittivity and Born charges with their ground state (8 atoms, 5×5×5 k-mesh, further k-points of its own for the field's response): 45 s on 4 vCPUs (AMD EPYC 9R45).", "pydefect, finite-size charge corrections, 11 runs: 2 to 3 s each on 4 vCPUs (AMD EPYC), summing to 27 s.", "Its runs, timed or not, include those on the perfect crystal, and the semilocal search for the defect's structures."]}}